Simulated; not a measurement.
{"material": "V₂Ga₅ on AlGaN₂(10-10)", "family": "contacts to nitride semiconductors", "design": {"semiconductor": "AlGaN2", "face": "(10-10)", "contact": "V2Ga5"}, "name": "V₂Ga₅ on AlGaN₂(10-10)", "semiconductor": "AlGaN2", "semiconductor_face": "(10-10)", "contact": "V2Ga5", "contact_structure": "relaxed from COD 9008112", "contact_space_group": "P4/mbm", "spin": "none, so any magnetic order is left out", "terminating_element": null, "segregated_element": null, "method": "Periodic cells of alternating semiconductor and contact, each with two interfaces and its own orientation of the contact, which takes the strain. The learned potential PET-MAD chose each cell's endings and arrangement. Our DFT code then relaxed all but the semiconductor's middle in r²SCAN (PAW, 480 eV). A barrier joins r²SCAN's Fermi level to the bulk's HSE06 band edges through the electrostatic potential in that middle, with spin–orbit coupling in the valence edge. It is the named face's, and the interface energy is the mean of that face's and the opposite one's. The interface energy is against the bulk semiconductor and the strained contact, whose strain energy is the learned potential's, at the chemical potentials given, which are in the middle of any range that is left free, and against the pure element for any added atoms. That with no reservoir has each cell at the potentials that favour it least, of those that the two crystals allow with the difference between the two mixed elements held as given. A relaxation has settled once its forces are under 0.12 eV/Å and the next step promises under 0.03 eV, or once they are under 0.35 eV/Å and two steps have gained under 0.03 eV.", "check_against_measurements": {"summary": "This method failed its comparison with measurements on such contacts. Against published electron barriers of 13 contacts on GaN and AlN, it was 1.16 eV off (root mean square), though studies of n-type and p-type layers differ by more than that among themselves. Within one study, the difference between two contacts was 1.00 eV off, which is worse than the 0.42 eV of predicting none. AlGaN₂, BN, most compounds and interface energies are unchecked. That comparison came before the search was made to favour stoichiometric faces, and a rerun of most of its cases was still worse than predicting none. The calculated gaps of GaN and AlN are 3.15 and 5.61 eV, against a measured 3.43 (Liu et al., MRS Proceedings) and 6.02 (Physical Review B 82, 075208, 2010). So these values are this method's, and aren't known to be a real contact's.", "properties": {}}, "notes": ["this face is nonpolar, but the ordered crystal's two sides differ, so the barrier is one side's, and is rough, as the potential's slope in the semiconductor's middle is followed in a straight line to the face", "every interface is clean and at 0 K; the search lets the outer 3 to 4 Å of each crystal mix, which for a reactive metal can take up most or all of the contact, as that may be only 11 Å thick", "the search is short and can miss the lowest arrangement, and the barriers have no image lowering or band bending", "the k-mesh is shifted to leave out the zone's centre, so states at a band's very edge aren't sampled; a negative barrier means that the Fermi level lies in the band, and its size is rough", "VASP supplied the band edges' small steps from the k-mesh to the true extrema, and the spin–orbit shift", "the two mixed elements' chemical potentials differ as the energies of formation of AlN and GaN do, or as nearly as the contact allows", "in choosing the cells, any more or less N than a stoichiometric face has was priced at whichever end of the semiconductor's range of chemical potentials favours it least", "AlGaN₂ is an ordered crystal, which stands for the alloy with equal parts"], "electron_barrier_eV": 1.96, "hole_barrier_eV": 2.23, "hse06_band_gap_eV": 4.18, "interface_energy_J_per_m2": 1.9, "interface_energy_with_no_reservoir_J_per_m2": 2.05, "values_are": "means over the cells", "cells_without_a_result": 0, "barrier_standard_error_eV": 0.19, "barrier_standard_error_is": "from the 0.27 eV by which such a contact's cells usually scatter", "chemical_potentials_against_the_elements_eV": {"Al": -2.15, "Ga": -0.19, "N": -1.1, "V": -0.47}, "cells": [{"contact_face": "(110)", "contact_strains_percent": [-0.1, -4.0], "area_angstrom2": 64.1, "formula": "Al36Ga100N76V21", "electron_barrier_eV": 1.85, "hole_barrier_eV": 2.34, "interface_energy_J_per_m2": 1.95, "rough_electron_barrier_at_the_opposite_face_eV": 1.75, "k_mesh": [6, 2, 1], "largest_force_eV_per_angstrom": 0.103, "relaxation_settled": true, "thickest_mixed_layer_angstrom": 0.0, "contact_atoms": 81, "contact_atoms_over_3.6_angstrom_from_the_semiconductors": 64, "structure_from_the_learned_potential": {"lattice_angstrom": [[0.0, 5.098, 0.0], [-12.582, 0.0, 0.0], [6.295, 2.484, 45.119]], "species": ["Ga", "Ga", "V", "Ga", "V", "V", "V", "Ga", "Ga", "Ga", "Ga", "Ga", "Ga", "Ga", "V", "Ga", "Ga", "Ga", "N", "N", "N", "N", "Ga", "Ga", "Ga", "Al", "Al", "N", "Al", "Al", "N", "N", "N", "N", "N", "N", "N", "Ga", "Ga", "Ga", "Ga", "Al", "Al", "Al", "Al", "N", "N", "N", "N", "N", "N", "N", "N", "Ga", "Ga", "Ga", "Ga", "Al", "N", "Al", "N", "Al", "N", "Al", "N", "Ga", "N", "Ga", "N", "Ga", "N", "Ga", "N", "Al", "N", "Al", "N", "Al", "N", "Al", "N", "Ga", "N", "Ga", "N", "Ga", "N", "Ga", "N", "Al", "N", "Al", "N", "Al", "N", "Al", "N", "Ga", "N", "Ga", "N", "Ga", "N", "Ga", "N", "Al", "N", "Al", "N", "Al", "N", "Al", "N", "Ga", "N", "Ga", "N", "Ga", "N", "Ga", "N", "Al", "N", "Al", "N", "Al", "N", "Al", "N", "Ga", "N", "Ga", "N", "Ga", "N", "Ga", "N", "Al", "Al", "N", "N", "Al", "Al", "N", "N", "Ga", "N", "Ga", "Ga", "N", "N", "N", "Ga", "N", "Al", "Al", "Al", "N", "N", "Al", "N", "Ga", "Ga", "N", "N", "N", "N", "Ga", "Ga", "Ga", "Ga", "Ga", "Ga", "Ga", "Ga", "Ga", "Ga", "Ga", "V", "V", "V", "V", "Ga", "Ga", "Ga", "Ga", "Ga", "Ga", "Ga", "Ga", "Ga", "Ga", "Ga", "V", "V", "V", "V", "Ga", "Ga", "Ga", "Ga", "Ga", "Ga", "Ga", "Ga", "Ga", "Ga", "V", "V", "Ga", "Ga", "V", "V", "Ga", "Ga", "Ga", "Ga", "Ga", "Ga", "Ga", "Ga", "V", "V", "V", "V", "Ga", "Ga", "Ga", "Ga", "Ga", "Ga", "Ga", "Ga"], "cartesian_positions_angstrom": [[-12.576, 3.136, -16.959], [-6.286, 3.198, -16.863], [-2.232, 4.461, -16.963], [-12.576, 0.607, -16.801], [-2.279, 1.824, -16.971], [-10.337, 4.459, -16.96], [-10.29, 1.827, -16.97], [-6.289, 0.671, -16.772], [-4.146, 3.13, -15.437], [-8.425, 3.128, -15.428], [-4.004, 0.545, -15.151], [-8.569, 0.542, -15.141], [-1.561, 3.11, -14.906], [-11.014, 3.111, -14.904], [-6.285, 4.57, -14.558], [-11.043, 0.426, -14.283], [-1.536, 0.424, -14.281], [-6.292, 2.464, -13.217], [-3.121, 0.64, -13.177], [-9.46, 0.638, -13.176], [-6.293, 0.536, -13.159], [-12.58, 0.651, -13.117], [-3.185, 2.548, -13.09], [-9.396, 2.546, -13.086], [-12.582, 2.608, -13.066], [-3.16, 5.111, -11.397], [-9.42, 5.11, -11.396], [-6.292, 3.152, -11.365], [-6.29, 5.048, -11.346], [-12.581, 5.128, -11.324], [-3.165, 3.226, -11.326], [-9.417, 3.225, -11.323], [-12.582, 3.243, -11.302], [-4.724, 0.557, -10.46], [-7.858, 0.557, -10.46], [-1.586, 0.589, -10.456], [-10.996, 0.589, -10.455], [-4.735, 2.513, -10.418], [-7.847, 2.512, -10.416], [-1.59, 2.542, -10.413], [-10.993, 2.542, -10.412], [-4.717, 5.093, -8.626], [-7.864, 5.093, -8.625], [-1.579, 5.107, -8.623], [-11.002, 5.107, -8.623], [-4.722, 3.2, -8.627], [-7.861, 3.2, -8.625], [-1.577, 3.214, -8.623], [-11.006, 3.214, -8.622], [-0.0, 0.583, -7.729], [-6.291, 0.572, -7.726], [-3.149, 0.579, -7.723], [-9.433, 0.579, -7.723], [-0.001, 2.547, -7.711], [-3.149, 2.543, -7.708], [-9.434, 2.542, -7.707], [-6.291, 2.536, -7.706], [-6.29, 0.007, -5.898], [-6.291, 3.21, -5.906], [-3.145, 0.009, -5.896], [-3.146, 3.212, -5.906], [-12.581, 0.01, -5.899], [-12.582, 3.213, -5.907], [-9.435, 0.009, -5.896], [-9.436, 3.212, -5.905], [-7.864, 2.55, -4.994], [-7.864, 0.584, -4.994], [-4.718, 2.55, -4.994], [-4.718, 0.584, -4.994], [-1.573, 2.55, -4.994], [-1.573, 0.584, -4.994], [-11.009, 2.55, -4.994], [-11.009, 0.584, -4.994], [-4.718, 0.012, -3.178], [-4.718, 3.217, -3.178], [-1.573, 0.012, -3.178], [-1.573, 3.217, -3.178], [-11.009, 0.012, -3.178], [-11.009, 3.217, -3.178], [-7.864, 0.012, -3.178], [-7.864, 3.217, -3.178], [-6.291, 2.55, -2.27], [-6.291, 0.584, -2.27], [-3.145, 2.55, -2.27], [-3.145, 0.584, -2.27], [-12.582, 2.55, -2.27], [-12.582, 0.584, -2.27], [-9.436, 2.55, -2.27], [-9.436, 0.584, -2.27], [-3.145, 0.012, -0.454], [-3.145, 3.217, -0.454], [-12.582, 0.012, -0.454], [-12.582, 3.217, -0.454], [-9.436, 0.012, -0.454], [-9.436, 3.217, -0.454], [-6.291, 0.012, -0.454], [-6.291, 3.217, -0.454], [-4.718, 2.55, 0.454], [-4.718, 0.584, 0.454], [-1.573, 2.55, 0.454], [-1.573, 0.584, 0.454], [-11.009, 2.55, 0.454], [-11.009, 0.584, 0.454], [-7.864, 2.55, 0.454], [-7.864, 0.584, 0.454], [-1.573, 0.012, 2.27], [-1.573, 3.217, 2.27], [-11.009, 0.012, 2.27], [-11.009, 3.217, 2.27], [-7.864, 0.012, 2.27], [-7.864, 3.217, 2.27], [-4.718, 0.012, 2.27], [-4.718, 3.217, 2.27], [-3.145, 2.55, 3.178], [-3.145, 0.584, 3.178], [-12.582, 2.55, 3.178], [-12.582, 0.584, 3.178], [-9.436, 2.55, 3.178], [-9.436, 0.584, 3.178], [-6.291, 2.55, 3.178], [-6.291, 0.584, 3.178], [-12.582, 0.012, 4.994], [-12.582, 3.217, 4.994], [-9.436, 0.012, 4.994], [-9.436, 3.217, 4.994], [-6.291, 0.012, 4.994], [-6.291, 3.217, 4.994], [-3.145, 0.012, 4.994], [-3.145, 3.217, 4.994], [-1.566, 2.553, 5.902], [-1.569, 0.586, 5.919], [-11.016, 2.553, 5.902], [-11.014, 0.586, 5.92], [-7.868, 2.548, 5.877], [-7.865, 0.588, 5.902], [-4.713, 2.548, 5.877], [-4.718, 0.588, 5.902], [-4.71, 5.108, 7.704], [-7.871, 5.108, 7.704], [-4.699, 3.216, 7.694], [-7.883, 3.216, 7.695], [-11.024, 5.109, 7.731], [-1.556, 5.109, 7.73], [-11.036, 3.214, 7.736], [-1.546, 3.214, 7.735], [-6.291, 2.544, 8.528], [-6.291, 0.586, 8.615], [-3.127, 2.545, 8.589], [-9.454, 2.545, 8.59], [-3.138, 0.584, 8.63], [-9.444, 0.584, 8.63], [-0.0, 0.577, 8.704], [0.001, 2.548, 8.684], [-6.291, 3.224, 10.327], [-6.29, 5.098, 10.422], [-3.127, 5.1, 10.426], [-9.453, 5.1, 10.427], [-3.122, 3.218, 10.413], [-9.459, 3.217, 10.414], [-12.58, 5.101, 10.529], [0.0, 3.207, 10.561], [-7.842, 2.565, 11.212], [-4.738, 2.566, 11.211], [-7.873, 0.596, 11.295], [-4.709, 0.598, 11.293], [-1.594, 0.591, 11.394], [-10.987, 0.59, 11.396], [-1.607, 2.572, 11.439], [-10.974, 2.572, 11.441], [-8.1, 0.486, 13.232], [-4.48, 0.488, 13.233], [-1.733, 0.31, 13.355], [-10.848, 0.307, 13.356], [-7.819, 3.076, 13.529], [-4.745, 3.075, 13.529], [-2.125, 2.923, 13.927], [-10.443, 2.919, 13.924], [-0.002, 1.424, 15.017], [-8.577, 4.374, 15.542], [-4.001, 4.371, 15.549], [-8.567, 1.776, 15.573], [-4.009, 1.774, 15.577], [-6.288, 0.526, 15.367], [0.008, 3.941, 15.124], [-6.288, 3.069, 15.584], [-10.499, 3.088, 16.776], [-10.488, 0.545, 16.799], [-2.075, 3.086, 16.776], [-2.094, 0.542, 16.812], [-4.81, 3.081, 17.76], [-4.862, 0.531, 17.725], [-7.772, 3.081, 17.76], [-7.721, 0.53, 17.725], [0.004, 1.828, 17.771], [0.004, 4.384, 17.76], [-6.288, 1.806, 19.572], [-6.288, 4.367, 19.566], [-11.142, 3.102, 19.6], [-11.113, 0.554, 19.573], [-1.428, 3.105, 19.6], [-1.458, 0.556, 19.573], [-8.506, 3.09, 20.399], [-8.506, 0.541, 20.384], [-4.068, 3.09, 20.4], [-4.068, 0.541, 20.385], [0.005, 3.092, 21.859], [0.005, 0.543, 21.814], [-2.253, 1.82, 21.84], [-2.251, 4.369, 21.848], [-6.288, 3.088, 21.85], [-6.288, 0.539, 21.85], [-10.317, 1.819, 21.844], [-10.319, 4.369, 21.851], [-4.063, 3.091, 23.315], [-4.065, 0.543, 23.299], [-8.507, 3.09, 23.321], [-8.506, 0.541, 23.306], [-11.128, 3.093, 24.107], [-11.149, 0.544, 24.089], [-1.446, 3.092, 24.109], [-1.424, 0.542, 24.091], [-6.284, 1.818, 24.128], [-6.284, 4.358, 24.129], [0.009, 1.826, 25.919], [0.009, 4.363, 25.978], [-4.858, 3.083, 25.971], [-4.826, 0.534, 25.948], [-7.704, 3.086, 25.971], [-7.735, 0.536, 25.95], [-2.174, 3.076, 26.778], [-2.189, 0.54, 26.778], [-10.39, 3.076, 26.781], [-10.372, 0.539, 26.778]]}, "structure_relaxed_in_r2scan": {"lattice_angstrom": [[0.0, 5.098, 0.0], [-12.582, 0.0, 0.0], [6.292, 2.494, 45.102]], "species": ["Ga", "Ga", "V", "Ga", "V", "V", "V", "Ga", "Ga", "Ga", "Ga", "Ga", "Ga", "Ga", "V", "Ga", "Ga", "Ga", "N", "N", "N", "N", "Ga", "Ga", "Ga", "Al", "Al", "N", "Al", "Al", "N", "N", "N", "N", "N", "N", "N", "Ga", "Ga", "Ga", "Ga", "Al", "Al", "Al", "Al", "N", "N", "N", "N", "N", "N", "N", "N", "Ga", "Ga", "Ga", "Ga", "Al", "N", "Al", "N", "Al", "N", "Al", "N", "Ga", "N", "Ga", "N", "Ga", "N", "Ga", "N", "Al", "N", "Al", "N", "Al", "N", "Al", "N", "Ga", "N", "Ga", "N", "Ga", "N", "Ga", "N", "Al", "N", "Al", "N", "Al", "N", "Al", "N", "Ga", "N", "Ga", "N", "Ga", "N", "Ga", "N", "Al", "N", "Al", "N", "Al", "N", "Al", "N", "Ga", "N", "Ga", "N", "Ga", "N", "Ga", "N", "Al", "N", "Al", "N", "Al", "N", "Al", "N", "Ga", "N", "Ga", "N", "Ga", "N", "Ga", "N", "Al", "Al", "N", "N", "Al", "Al", "N", "N", "Ga", "N", "Ga", "Ga", "N", "N", "N", "Ga", "N", "Al", "Al", "Al", "N", "N", "Al", "N", "Ga", "Ga", "N", "N", "N", "N", "Ga", "Ga", "Ga", "Ga", "Ga", "Ga", "Ga", "Ga", "Ga", "Ga", "Ga", "V", "V", "V", "V", "Ga", "Ga", "Ga", "Ga", "Ga", "Ga", "Ga", "Ga", "Ga", "Ga", "Ga", "V", "V", "V", "V", "Ga", "Ga", "Ga", "Ga", "Ga", "Ga", "Ga", "Ga", "Ga", "Ga", "V", "V", "Ga", "Ga", "V", "V", "Ga", "Ga", "Ga", "Ga", "Ga", "Ga", "Ga", "Ga", "V", "V", "V", "V", "Ga", "Ga", "Ga", "Ga", "Ga", "Ga", "Ga", "Ga"], "cartesian_positions_angstrom": [[-12.582, 3.124, -16.867], [-6.291, 3.19, -16.802], [-2.236, 4.455, -16.905], [-12.581, 0.596, -16.774], [-2.279, 1.816, -16.908], [-10.346, 4.455, -16.905], [-10.303, 1.816, -16.908], [-6.291, 0.652, -16.75], [-4.159, 3.128, -15.403], [-8.422, 3.128, -15.403], [-4.011, 0.54, -15.129], [-8.57, 0.54, -15.129], [-1.617, 3.14, -14.837], [-10.964, 3.14, -14.837], [-6.291, 4.587, -14.51], [-11.031, 0.456, -14.311], [-1.55, 0.456, -14.311], [-6.291, 2.496, -13.206], [-3.125, 0.66, -13.164], [-9.457, 0.66, -13.164], [-6.291, 0.587, -13.123], [-12.582, 0.666, -13.139], [-3.243, 2.566, -13.079], [-9.339, 2.566, -13.079], [-12.582, 2.617, -13.095], [-3.163, 5.123, -11.399], [-9.419, 5.123, -11.399], [-6.291, 3.178, -11.339], [-6.291, 5.07, -11.345], [-12.582, 5.135, -11.356], [-3.171, 3.237, -11.306], [-9.41, 3.237, -11.306], [-12.582, 3.248, -11.31], [-4.721, 0.574, -10.44], [-7.86, 0.574, -10.439], [-1.582, 0.597, -10.453], [-11.0, 0.597, -10.453], [-4.738, 2.527, -10.411], [-7.843, 2.527, -10.411], [-1.586, 2.55, -10.43], [-10.996, 2.55, -10.43], [-4.717, 5.101, -8.625], [-7.865, 5.101, -8.625], [-1.577, 5.112, -8.635], [-11.005, 5.112, -8.635], [-4.721, 3.208, -8.608], [-7.86, 3.208, -8.608], [-1.575, 3.217, -8.622], [-11.006, 3.217, -8.622], [-0.0, 0.587, -7.725], [-6.291, 0.58, -7.716], [-3.145, 0.585, -7.718], [-9.437, 0.585, -7.718], [-0.0, 2.55, -7.718], [-3.145, 2.546, -7.711], [-9.437, 2.546, -7.711], [-6.291, 2.541, -7.703], [-6.291, 0.008, -5.9], [-6.291, 3.212, -5.895], [-3.145, 0.01, -5.901], [-3.145, 3.213, -5.899], [-12.582, 0.011, -5.905], [-12.582, 3.213, -5.904], [-9.437, 0.01, -5.901], [-9.437, 3.213, -5.899], [-7.864, 2.55, -4.994], [-7.864, 0.584, -4.994], [-4.718, 2.55, -4.994], [-4.718, 0.584, -4.994], [-1.573, 2.55, -4.994], [-1.573, 0.584, -4.994], [-11.009, 2.55, -4.994], [-11.009, 0.584, -4.994], [-4.718, 0.012, -3.178], [-4.718, 3.217, -3.178], [-1.573, 0.012, -3.178], [-1.573, 3.217, -3.178], [-11.009, 0.012, -3.178], [-11.009, 3.217, -3.178], [-7.864, 0.012, -3.178], [-7.864, 3.217, -3.178], [-6.291, 2.55, -2.27], [-6.291, 0.584, -2.27], [-3.145, 2.55, -2.27], [-3.145, 0.584, -2.27], [-12.582, 2.55, -2.27], [-12.582, 0.584, -2.27], [-9.436, 2.55, -2.27], [-9.436, 0.584, -2.27], [-3.145, 0.012, -0.454], [-3.145, 3.217, -0.454], [-12.582, 0.012, -0.454], [-12.582, 3.217, -0.454], [-9.436, 0.012, -0.454], [-9.436, 3.217, -0.454], [-6.291, 0.012, -0.454], [-6.291, 3.217, -0.454], [-4.718, 2.55, 0.454], [-4.718, 0.584, 0.454], [-1.573, 2.55, 0.454], [-1.573, 0.584, 0.454], [-11.009, 2.55, 0.454], [-11.009, 0.584, 0.454], [-7.864, 2.55, 0.454], [-7.864, 0.584, 0.454], [-1.573, 0.012, 2.27], [-1.573, 3.217, 2.27], [-11.009, 0.012, 2.27], [-11.009, 3.217, 2.27], [-7.864, 0.012, 2.27], [-7.864, 3.217, 2.27], [-4.718, 0.012, 2.27], [-4.718, 3.217, 2.27], [-3.145, 2.55, 3.178], [-3.145, 0.584, 3.178], [-12.582, 2.55, 3.178], [-12.582, 0.584, 3.178], [-9.436, 2.55, 3.178], [-9.436, 0.584, 3.178], [-6.291, 2.55, 3.178], [-6.291, 0.584, 3.178], [-12.582, 0.012, 4.994], [-12.582, 3.217, 4.994], [-9.436, 0.012, 4.994], [-9.436, 3.217, 4.994], [-6.291, 0.012, 4.994], [-6.291, 3.217, 4.994], [-3.145, 0.012, 4.994], [-3.145, 3.217, 4.994], [-1.566, 2.554, 5.91], [-1.57, 0.588, 5.909], [-11.016, 2.554, 5.911], [-11.012, 0.588, 5.909], [-7.868, 2.55, 5.887], [-7.864, 0.59, 5.894], [-4.714, 2.55, 5.887], [-4.718, 0.59, 5.894], [-4.713, 5.114, 7.709], [-7.869, 5.114, 7.709], [-4.702, 3.222, 7.692], [-7.88, 3.221, 7.692], [-11.022, 5.114, 7.73], [-1.56, 5.114, 7.73], [-11.036, 3.219, 7.731], [-1.546, 3.219, 7.73], [-6.291, 2.552, 8.553], [-6.291, 0.597, 8.609], [-3.128, 2.555, 8.605], [-9.453, 2.555, 8.605], [-3.141, 0.597, 8.614], [-9.441, 0.597, 8.614], [0.0, 0.589, 8.675], [0.0, 2.557, 8.702], [-6.291, 3.244, 10.334], [-6.291, 5.119, 10.435], [-3.131, 5.117, 10.426], [-9.45, 5.117, 10.426], [-3.12, 3.236, 10.404], [-9.461, 3.237, 10.404], [-12.582, 5.117, 10.51], [0.0, 3.224, 10.558], [-7.846, 2.595, 11.24], [-4.735, 2.595, 11.24], [-7.875, 0.618, 11.294], [-4.706, 0.619, 11.294], [-1.588, 0.615, 11.354], [-10.993, 0.616, 11.354], [-1.615, 2.596, 11.467], [-10.966, 2.596, 11.467], [-8.102, 0.479, 13.255], [-4.478, 0.479, 13.255], [-1.712, 0.315, 13.321], [-10.868, 0.316, 13.321], [-7.885, 3.073, 13.542], [-4.694, 3.073, 13.542], [-2.083, 2.94, 13.971], [-10.496, 2.941, 13.97], [0.001, 0.542, 15.274], [-8.548, 4.374, 15.578], [-4.031, 4.374, 15.578], [-8.543, 1.781, 15.614], [-4.036, 1.781, 15.614], [-6.29, 0.531, 15.482], [0.002, 3.074, 15.406], [-6.29, 3.077, 15.578], [-10.419, 3.082, 16.879], [-10.379, 0.533, 16.968], [-2.16, 3.082, 16.879], [-2.2, 0.534, 16.968], [-4.834, 3.084, 17.79], [-4.794, 0.533, 17.816], [-7.745, 3.084, 17.79], [-7.787, 0.533, 17.817], [0.001, 1.814, 17.737], [0.001, 4.359, 17.719], [-6.289, 1.826, 19.604], [-6.289, 4.345, 19.597], [-11.173, 3.089, 19.623], [-11.09, 0.537, 19.573], [-1.406, 3.089, 19.623], [-1.487, 0.537, 19.574], [-8.505, 3.089, 20.463], [-8.535, 0.538, 20.379], [-4.073, 3.089, 20.463], [-4.044, 0.538, 20.379], [0.002, 3.089, 21.908], [0.002, 0.54, 21.813], [-2.26, 1.815, 21.879], [-2.258, 4.364, 21.884], [-6.289, 3.086, 21.909], [-6.29, 0.538, 21.86], [-10.318, 1.815, 21.88], [-10.32, 4.364, 21.885], [-4.043, 3.089, 23.394], [-4.079, 0.54, 23.305], [-8.534, 3.089, 23.393], [-8.499, 0.54, 23.306], [-11.105, 3.093, 24.157], [-11.17, 0.542, 24.117], [-1.474, 3.093, 24.158], [-1.408, 0.542, 24.117], [-6.289, 1.801, 24.174], [-6.289, 4.378, 24.175], [0.002, 1.816, 25.959], [0.002, 4.366, 26.019], [-4.822, 3.085, 25.972], [-4.848, 0.537, 25.998], [-7.755, 3.085, 25.972], [-7.731, 0.537, 25.998], [-2.214, 3.08, 26.756], [-2.189, 0.542, 26.84], [-10.365, 3.08, 26.757], [-10.389, 0.542, 26.84]]}}, {"contact_face": "(100)", "contact_strains_percent": [5.9, -4.0], "area_angstrom2": 48.1, "formula": "Al27Ga64N57V12", "electron_barrier_eV": 2.07, "hole_barrier_eV": 2.12, "interface_energy_J_per_m2": 1.85, "rough_electron_barrier_at_the_opposite_face_eV": 1.63, "k_mesh": [6, 4, 1], "largest_force_eV_per_angstrom": 0.09, "relaxation_settled": true, "thickest_mixed_layer_angstrom": 0.0, "contact_atoms": 46, "contact_atoms_over_3.6_angstrom_from_the_semiconductors": 31, "structure_from_the_learned_potential": {"lattice_angstrom": [[0.0, 5.098, 0.0], [-9.436, 0.0, 0.0], [-1.686, -2.282, 41.343]], "species": ["Ga", "Ga", "Ga", "Ga", "V", "V", "Ga", "Ga", "Ga", "Ga", "Ga", "Ga", "N", "N", "Ga", "N", "N", "N", "Al", "N", "Al", "Al", "Ga", "N", "N", "Ga", "Ga", "N", "N", "N", "Al", "Al", "N", "Al", "N", "N", "N", "Ga", "Ga", "Ga", "Al", "N", "Al", "N", "Al", "N", "Ga", "N", "Ga", "N", "Ga", "N", "Al", "N", "Al", "N", "Al", "N", "Ga", "N", "Ga", "N", "Ga", "N", "Al", "N", "Al", "N", "Al", "N", "Ga", "N", "Ga", "N", "Ga", "N", "Al", "N", "Al", "N", "Al", "N", "Ga", "N", "Ga", "N", "Ga", "N", "Al", "N", "Al", "N", "Al", "N", "Ga", "N", "Ga", "N", "Ga", "N", "Al", "Al", "Al", "N", "N", "N", "Ga", "N", "N", "Ga", "Ga", "N", "Al", "N", "Al", "N", "N", "Al", "N", "Ga", "Ga", "N", "N", "Ga", "Ga", "Ga", "Ga", "Ga", "Ga", "Ga", "V", "V", "Ga", "Ga", "Ga", "Ga", "V", "V", "Ga", "Ga", "Ga", "Ga", "Ga", "Ga", "V", "V", "Ga", "Ga", "Ga", "Ga", "V", "V", "Ga", "Ga", "Ga", "Ga", "Ga", "Ga", "V", "V"], "cartesian_positions_angstrom": [[-0.839, 0.178, -16.724], [-0.824, 2.716, -16.542], [-5.527, 0.194, -16.383], [-5.534, 2.724, -15.966], [-3.124, 1.353, -16.029], [-3.128, 3.931, -15.904], [-7.985, 2.905, -14.951], [-7.892, 0.296, -14.365], [-1.636, 5.052, -14.041], [-4.614, 5.036, -13.971], [-3.056, 2.694, -13.294], [-6.23, 2.505, -13.195], [-6.276, 0.526, -13.155], [-0.034, 0.541, -13.141], [-0.114, 2.523, -13.134], [-3.131, 0.761, -13.008], [-3.141, 3.264, -11.399], [-6.288, 3.18, -11.39], [-6.299, 5.072, -11.339], [-0.006, 3.191, -11.341], [-9.435, 5.079, -11.327], [-3.14, 0.053, -11.267], [-4.704, 2.545, -10.458], [-7.863, 0.557, -10.452], [-4.738, 0.584, -10.428], [-7.859, 2.513, -10.444], [-1.591, 2.55, -10.429], [-1.556, 0.591, -10.413], [-4.717, 3.209, -8.648], [-7.86, 3.2, -8.648], [-7.862, 5.095, -8.615], [-4.724, 5.104, -8.606], [-1.578, 3.213, -8.628], [-1.568, 5.106, -8.596], [-3.148, 0.584, -7.715], [-6.295, 0.578, -7.717], [-9.429, 0.58, -7.714], [-6.288, 2.541, -7.72], [-9.435, 2.543, -7.717], [-3.15, 2.547, -7.712], [-6.291, 0.008, -5.893], [-6.29, 3.211, -5.912], [-3.146, 0.01, -5.892], [-3.147, 3.213, -5.907], [-9.434, 0.008, -5.891], [-9.436, 3.211, -5.911], [-7.864, 2.55, -4.994], [-7.864, 0.584, -4.994], [-4.718, 2.55, -4.994], [-4.718, 0.584, -4.994], [-1.573, 2.55, -4.994], [-1.573, 0.584, -4.994], [-4.718, 0.012, -3.178], [-4.718, 3.217, -3.178], [-1.573, 0.012, -3.178], [-1.573, 3.217, -3.178], [-7.864, 0.012, -3.178], [-7.864, 3.217, -3.178], [-6.291, 2.55, -2.27], [-6.291, 0.584, -2.27], [-3.145, 2.55, -2.27], [-3.145, 0.584, -2.27], [-9.436, 2.55, -2.27], [-9.436, 0.584, -2.27], [-3.145, 0.012, -0.454], [-3.145, 3.217, -0.454], [-9.436, 0.012, -0.454], [-9.436, 3.217, -0.454], [-6.291, 0.012, -0.454], [-6.291, 3.217, -0.454], [-4.718, 2.55, 0.454], [-4.718, 0.584, 0.454], [-1.573, 2.55, 0.454], [-1.573, 0.584, 0.454], [-7.864, 2.55, 0.454], [-7.864, 0.584, 0.454], [-1.573, 0.012, 2.27], [-1.573, 3.217, 2.27], [-7.864, 0.012, 2.27], [-7.864, 3.217, 2.27], [-4.718, 0.012, 2.27], [-4.718, 3.217, 2.27], [-3.145, 2.55, 3.178], [-3.145, 0.584, 3.178], [-9.436, 2.55, 3.178], [-9.436, 0.584, 3.178], [-6.291, 2.55, 3.178], [-6.291, 0.584, 3.178], [-9.436, 0.012, 4.994], [-9.436, 3.217, 4.994], [-6.291, 0.012, 4.994], [-6.291, 3.217, 4.994], [-3.145, 0.012, 4.994], [-3.145, 3.217, 4.994], [-1.578, 2.551, 5.892], [-1.578, 0.587, 5.907], [-7.859, 2.551, 5.889], [-7.861, 0.588, 5.901], [-4.718, 2.552, 5.893], [-4.716, 0.588, 5.913], [-7.851, 5.109, 7.704], [-1.588, 5.108, 7.715], [-4.71, 5.111, 7.724], [-4.717, 3.219, 7.717], [-7.846, 3.215, 7.716], [-1.594, 3.214, 7.721], [0.0, 2.542, 8.561], [-0.002, 0.586, 8.589], [-6.282, 0.586, 8.636], [-6.273, 2.548, 8.62], [-3.167, 2.547, 8.627], [-3.149, 0.581, 8.68], [-9.426, 5.098, 10.377], [-0.003, 3.217, 10.379], [-6.276, 5.108, 10.445], [-6.256, 3.221, 10.462], [-3.195, 3.217, 10.469], [-3.164, 5.104, 10.512], [-7.879, 0.6, 11.248], [-1.588, 2.562, 11.252], [-7.86, 2.555, 11.26], [-1.535, 0.591, 11.31], [-4.732, 0.6, 11.41], [-4.729, 2.567, 11.464], [-1.108, 0.473, 13.207], [-7.735, 0.424, 13.248], [-5.176, 0.358, 13.366], [-1.317, 3.056, 13.564], [-8.113, 3.01, 13.64], [-4.841, 2.964, 14.094], [-0.064, 4.357, 15.366], [-0.074, 1.696, 15.388], [-2.634, 0.475, 15.49], [-2.565, 3.017, 15.706], [-7.174, 3.021, 16.068], [-7.218, 0.477, 16.115], [-4.84, 1.746, 16.505], [-4.832, 4.286, 16.491], [-0.491, 3.023, 17.622], [-0.492, 0.474, 17.639], [-3.196, 3.017, 18.186], [-3.184, 0.468, 18.146], [-5.879, 3.012, 18.638], [-5.859, 0.464, 18.646], [-1.518, 1.741, 19.787], [-1.525, 4.304, 19.789], [-8.497, 3.016, 19.941], [-8.508, 0.468, 20.025], [-3.789, 3.013, 20.762], [-3.779, 0.463, 20.755], [-6.222, 1.726, 20.956], [-6.244, 4.29, 20.933], [-1.167, 3.029, 22.085], [-1.175, 0.477, 22.114], [-7.943, 3.031, 22.503], [-7.866, 0.479, 22.653], [-5.193, 2.963, 23.102], [-5.184, 0.417, 23.118], [-0.121, 1.81, 24.212], [-0.12, 4.302, 24.239]]}, "structure_relaxed_in_r2scan": {"lattice_angstrom": [[0.0, 5.098, 0.0], [-9.436, 0.0, 0.0], [-1.686, -2.261, 41.255]], "species": ["Ga", "Ga", "Ga", "Ga", "V", "V", "Ga", "Ga", "Ga", "Ga", "Ga", "Ga", "N", "N", "Ga", "N", "N", "N", "Al", "N", "Al", "Al", "Ga", "N", "N", "Ga", "Ga", "N", "N", "N", "Al", "Al", "N", "Al", "N", "N", "N", "Ga", "Ga", "Ga", "Al", "N", "Al", "N", "Al", "N", "Ga", "N", "Ga", "N", "Ga", "N", "Al", "N", "Al", "N", "Al", "N", "Ga", "N", "Ga", "N", "Ga", "N", "Al", "N", "Al", "N", "Al", "N", "Ga", "N", "Ga", "N", "Ga", "N", "Al", "N", "Al", "N", "Al", "N", "Ga", "N", "Ga", "N", "Ga", "N", "Al", "N", "Al", "N", "Al", "N", "Ga", "N", "Ga", "N", "Ga", "N", "Al", "Al", "Al", "N", "N", "N", "Ga", "N", "N", "Ga", "Ga", "N", "Al", "N", "Al", "N", "N", "Al", "N", "Ga", "Ga", "N", "N", "Ga", "Ga", "Ga", "Ga", "Ga", "Ga", "Ga", "V", "V", "Ga", "Ga", "Ga", "Ga", "V", "V", "Ga", "Ga", "Ga", "Ga", "Ga", "Ga", "V", "V", "Ga", "Ga", "Ga", "Ga", "V", "V", "Ga", "Ga", "Ga", "Ga", "Ga", "Ga", "V", "V"], "cartesian_positions_angstrom": [[-0.829, 0.137, -16.64], [-0.832, 2.682, -16.59], [-5.512, 0.144, -16.347], [-5.534, 2.683, -16.006], [-3.106, 1.377, -16.043], [-3.14, 3.868, -15.804], [-7.974, 2.914, -14.918], [-7.898, 0.327, -14.409], [-1.66, 5.096, -14.029], [-4.597, 5.068, -13.958], [-3.082, 2.736, -13.332], [-6.238, 2.524, -13.207], [-6.273, 0.547, -13.146], [-0.04, 0.569, -13.135], [-0.14, 2.551, -13.159], [-3.129, 0.808, -12.981], [-3.141, 3.285, -11.391], [-6.287, 3.19, -11.379], [-6.3, 5.084, -11.35], [-0.007, 3.202, -11.339], [-9.437, 5.092, -11.34], [-3.14, 0.073, -11.265], [-4.7, 2.559, -10.472], [-7.864, 0.567, -10.441], [-4.742, 0.599, -10.412], [-7.862, 2.522, -10.459], [-1.593, 2.564, -10.446], [-1.552, 0.606, -10.398], [-4.716, 3.214, -8.641], [-7.861, 3.203, -8.642], [-7.863, 5.099, -8.624], [-4.725, 5.11, -8.612], [-1.578, 3.218, -8.623], [-1.567, 5.112, -8.602], [-3.148, 0.589, -7.709], [-6.297, 0.583, -7.71], [-9.429, 0.584, -7.707], [-6.288, 2.545, -7.727], [-9.435, 2.546, -7.724], [-3.149, 2.551, -7.718], [-6.292, 0.008, -5.899], [-6.29, 3.21, -5.908], [-3.146, 0.01, -5.898], [-3.146, 3.213, -5.901], [-9.434, 0.008, -5.897], [-9.436, 3.211, -5.906], [-7.864, 2.55, -4.994], [-7.864, 0.584, -4.994], [-4.718, 2.55, -4.994], [-4.718, 0.584, -4.994], [-1.573, 2.55, -4.994], [-1.573, 0.584, -4.994], [-4.718, 0.012, -3.178], [-4.718, 3.217, -3.178], [-1.573, 0.012, -3.178], [-1.573, 3.217, -3.178], [-7.864, 0.012, -3.178], [-7.864, 3.217, -3.178], [-6.291, 2.55, -2.27], [-6.291, 0.584, -2.27], [-3.145, 2.55, -2.27], [-3.145, 0.584, -2.27], [-9.436, 2.55, -2.27], [-9.436, 0.584, -2.27], [-3.145, 0.012, -0.454], [-3.145, 3.217, -0.454], [-9.436, 0.012, -0.454], [-9.436, 3.217, -0.454], [-6.291, 0.012, -0.454], [-6.291, 3.217, -0.454], [-4.718, 2.55, 0.454], [-4.718, 0.584, 0.454], [-1.573, 2.55, 0.454], [-1.573, 0.584, 0.454], [-7.864, 2.55, 0.454], [-7.864, 0.584, 0.454], [-1.573, 0.012, 2.27], [-1.573, 3.217, 2.27], [-7.864, 0.012, 2.27], [-7.864, 3.217, 2.27], [-4.718, 0.012, 2.27], [-4.718, 3.217, 2.27], [-3.145, 2.55, 3.178], [-3.145, 0.584, 3.178], [-9.436, 2.55, 3.178], [-9.436, 0.584, 3.178], [-6.291, 2.55, 3.178], [-6.291, 0.584, 3.178], [-9.436, 0.012, 4.994], [-9.436, 3.217, 4.994], [-6.291, 0.012, 4.994], [-6.291, 3.217, 4.994], [-3.145, 0.012, 4.994], [-3.145, 3.217, 4.994], [-1.579, 2.55, 5.901], [-1.578, 0.588, 5.899], [-7.857, 2.551, 5.902], [-7.859, 0.589, 5.895], [-4.718, 2.55, 5.905], [-4.716, 0.587, 5.906], [-7.845, 5.111, 7.714], [-1.591, 5.11, 7.722], [-4.71, 5.112, 7.735], [-4.718, 3.218, 7.712], [-7.84, 3.216, 7.715], [-1.595, 3.215, 7.713], [0.001, 2.546, 8.571], [0.0, 0.592, 8.572], [-6.276, 0.59, 8.639], [-6.268, 2.551, 8.648], [-3.167, 2.549, 8.642], [-3.149, 0.587, 8.671], [-9.423, 5.108, 10.371], [-0.003, 3.23, 10.363], [-6.26, 5.117, 10.478], [-6.242, 3.228, 10.469], [-3.195, 3.226, 10.454], [-3.17, 5.112, 10.531], [-7.881, 0.616, 11.233], [-1.588, 2.579, 11.256], [-7.856, 2.576, 11.273], [-1.527, 0.607, 11.29], [-4.726, 0.607, 11.441], [-4.709, 2.568, 11.503], [-1.052, 0.453, 13.186], [-7.732, 0.416, 13.24], [-5.226, 0.393, 13.532], [-1.458, 3.051, 13.562], [-8.202, 3.016, 13.602], [-4.696, 2.986, 14.06], [-0.055, 4.327, 15.323], [-0.056, 1.73, 15.346], [-2.566, 0.474, 15.539], [-2.545, 3.017, 15.696], [-7.211, 3.024, 16.078], [-7.204, 0.481, 16.012], [-4.86, 1.741, 16.411], [-4.847, 4.306, 16.384], [-0.498, 3.026, 17.596], [-0.508, 0.476, 17.594], [-3.196, 3.022, 18.094], [-3.229, 0.474, 18.14], [-5.902, 3.011, 18.557], [-5.86, 0.468, 18.582], [-1.533, 1.742, 19.74], [-1.556, 4.299, 19.758], [-8.518, 3.01, 19.902], [-8.547, 0.465, 19.998], [-3.839, 3.013, 20.624], [-3.784, 0.466, 20.744], [-6.213, 1.723, 20.91], [-6.279, 4.279, 20.843], [-1.125, 3.027, 22.021], [-1.235, 0.478, 22.087], [-7.931, 3.022, 22.45], [-7.866, 0.473, 22.59], [-5.211, 2.963, 23.054], [-5.12, 0.427, 23.044], [-0.134, 1.801, 24.158], [-0.109, 4.288, 24.205]]}}], "notes_on_the_results": {"notes": ["the search could add or remove atoms at the chemical potentials given, as if from a reservoir, and the interface energy includes what that gained; had the two crystals been their only source, with pure elements left over or the alloy's proportions shifted, the same cells would give 2.05 J/m², or less if those elements reacted in turn"]}, "run_times": ["structure search with the learned potential PET-MAD, 2 runs (160 to 233 atoms): 1,053 to 1,096 s each on 16 vCPUs (AMD EPYC).", "r²SCAN relaxation in our DFT code, 2 runs (160 to 233 atoms): 380 to 2,006 s each on 16 vCPUs (AMD EPYC).", "r²SCAN single point in our DFT code (233 atoms): 868 s on 60 vCPUs (Intel Xeon).", "r²SCAN single point in our DFT code (160 atoms): 285 s on 16 vCPUs (AMD EPYC)."]}